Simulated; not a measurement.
{"formula": "AgAlGeS4", "space_group": "I-4", "property": "Seebeck coefficient against doping and temperature", "of": {"carriers": "holes"}, "method": {"name": "Boltzmann equation at a constant relaxation time, on r²SCAN's bands with spin–orbit coupling", "program": "The DFT code and BoltzTraP2 26.3.1", "known_error": "In our only tests with gaps over 1 eV in r²SCAN, on three oxides and TiCoSb, whose gaps reach 2.2 eV, it fell short of all 14 measured coefficients, typically by a third."}, "notes": ["BoltzTraP2 interpolated the bands from 242 k-points that symmetry leaves distinct, and misses further points near the edges by about 1 meV.", "Each mass is that of one parabolic band with as many holes and the same conductivity or Seebeck coefficient.", "The values without an axis are for grains of all orientations side by side.", "While one sign of carrier conducts, the coefficient depends on how the relaxation time changes with energy, and not on its length. The second set of values has scattering in proportion to the density of states, which in doped crystals missed measurements by more, nearly always falling short, and sometimes had the wrong sign.", "Doping only moves the Fermi level in the static crystal's bands, which is crude at 10²¹ per cm³. Phonon drag and polarons are left out, and whether the crystal can be so doped or so heated isn't calculated.", "The remaining notes are on the crystal's structure and ground state.", "r²SCAN puts Cu's and Ag's filled d levels too high, so such a compound's gap is typically 0.6 to 1.1 eV too narrow, and can close."], "caution": "Some of these results are doubtful; see the notes after them.", "values": {"net_doping_per_cm3": [1e+18, 1e+19, 1e+20, 1e+21], "seebeck_coefficient_microvolt_per_K": {"300 K": [667, 469, 278, 119], "600 K": [763, 564, 367, 178], "900 K": [797, 599, 400, 203]}, "seebeck_coefficient_with_scattering_by_density_of_states_microvolt_per_K": {"300 K": [568, 371, 185, 53], "600 K": [693, 495, 300, 131], "900 K": [759, 560, 364, 180]}, "seebeck_coefficient_by_axis_microvolt_per_K": {"a": {"300 K": [666, 468, 277, 116], "600 K": [759, 561, 364, 174], "900 K": [794, 596, 398, 200]}, "c": {"300 K": [669, 472, 282, 130], "600 K": [774, 576, 379, 190], "900 K": [806, 608, 410, 212]}}, "conductivity_over_relaxation_time_1e18_per_ohm_m_s": {"300 K": [0.016, 0.16, 1.6, 13], "600 K": [0.011, 0.11, 1.1, 10], "900 K": [0.0091, 0.091, 0.9, 8.3]}, "conductivity_over_relaxation_time_by_axis_1e18_per_ohm_m_s": {"a": {"300 K": [0.019, 0.19, 1.9, 15], "600 K": [0.013, 0.13, 1.3, 12], "900 K": [0.01, 0.1, 1.0, 9.5]}, "c": {"300 K": [0.01, 0.1, 0.97, 8.1], "600 K": [0.0076, 0.076, 0.75, 6.9], "900 K": [0.0063, 0.063, 0.63, 5.9]}}, "fermi_level_below_the_valence_band_top_eV": {"300 K": [-0.13, -0.07, -0.01, 0.08], "600 K": [-0.33, -0.21, -0.09, 0.04], "900 K": [-0.56, -0.38, -0.2, -0.01]}, "conductivity_mass_in_electron_masses": {"300 K": [1.7, 1.8, 1.8, 2.2], "600 K": [2.5, 2.5, 2.5, 2.8], "900 K": [3.1, 3.1, 3.1, 3.4]}, "seebeck_mass_in_electron_masses": {"300 K": [3.8, 3.8, 4.0, 4.4], "600 K": [4.0, 4.0, 4.0, 4.0], "900 K": [3.5, 3.5, 3.5, 3.3]}, "highest_power_factor_over_relaxation_time_1e10_W_per_m_K2_s": {"300 K": 18, "600 K": 32, "900 K": 34}, "doping_at_that_power_factor_per_cm3": {"300 K": 6e+20, "600 K": 1e+21, "900 K": 1e+21}, "seebeck_coefficient_at_that_power_factor_microvolt_per_K": {"300 K": 146, "600 K": 178, "900 K": 203}, "gap_of_these_bands_eV": 2.57}, "structure": {"cell": {"a": 5.74, "c": 9.655}, "sites": [["Ag", "2a", 0, 0, 0], ["Al", "2b", 0, 0, 0.5], ["Ge", "2c", 0, 0.5, 0.25], ["S", "8g", 0.2149, 0.2435, 0.3668]], "relaxed_in": "r²SCAN", "starting_structure": "a calculated one from the Alexandria database"}, "ground_state": {"method": "r²SCAN", "program": "dft", "energy_above_hull_meV_per_atom": 8, "magnetic_order": "none"}, "notes_on_the_results": {"notes": ["The bands have a gap of 2.57 eV, against a gap of 2.59 eV without spin–orbit coupling.", "Within 0.3 eV of their top, the valence bands have maxima at a point near k = (0.65, 0.06, 0) (4 valleys, in one spin–orbit branch) and at a point near k = (0.64, 0.06, 0.01) (4 valleys, in one spin–orbit branch, 0.03 eV lower). Here k is in the reciprocal axes of the conventional cell. Valleys with a barrier of under 15 meV between them count as one. Where the coupling parts the spins, a valley that is named for a point may lie beside it.", "The highest power factor is sought among the dopings of 10¹⁷ to 10²¹ per cm³ that give the coefficient the carriers' own sign, and leave the Fermi level within 0.5 eV of the gap. At 600 and 900 K it is still rising at one of those limits."]}, "run_times": {"this_property": ["r²SCAN+SOC single point with band energies, 3 runs (7 atoms, 4×4×4 k-mesh): from 5 s (bands at 28 k-points) to 40 s (bands at 215 k-points) on 16 vCPUs, summing to 52 s.", "BoltzTraP2, band interpolation and Boltzmann transport (7 atoms, 14 bands, 242 irreducible k-points): 8 s on 4 vCPUs (AMD EPYC).", "BoltzTraP2, band interpolation and search for valleys (7 atoms, 14 bands, 242 irreducible k-points): 4 s on 4 vCPUs (AMD EPYC).", "Together these used 15 vCPU-minutes."]}}